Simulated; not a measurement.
{"formula": "Nb2IrPd", "space_group": "P4/mmm", "property": "Bader charges", "method": {"name": "r²SCAN, with Bader's analysis of the density", "program": "our DFT code", "known_error": "In our tests on over 100 crystals, our DFT code's and VASP's mean charges of an element differed by 0.01 e in the median, and by about 0.3 e at most, in perchlorates, where our DFT code's match a calculation with all the electrons."}, "notes": ["A Bader charge is not an oxidation state: in a salt it's usually smaller, and in an alloy it also counts how the atoms share the space.", "Our own script averages the atoms' charges, and gives any maximum of the density on a bond between two like atoms of a non-metal or metalloid to those atoms.", "Electrons between the atoms, as in an electride, count as an atom's unless the density has a maximum there.", "The values leave out spin–orbit coupling."], "structure": {"cell": {"a": 2.828, "c": 8.002}, "sites": [["Nb", "2g", 0, 0, 0.2411], ["Ir", "1c", 0.5, 0.5, 0], ["Pd", "1d", 0.5, 0.5, 0.5]], "relaxed_in": "r²SCAN", "starting_structure": "a calculated one from the Alexandria database"}, "values": {"mean_charges_e": {"Nb": 1.06, "Ir": -1.21, "Pd": -0.91}, "mean_basin_volumes_Å3": {"Nb": 13.6, "Ir": 18.6, "Pd": 18.3}}, "ground_state": {"method": "r²SCAN", "program": "our DFT code", "energy_above_hull_meV_per_atom": 38, "magnetic_order": "none"}, "run_times": {"this_property": ["Our DFT code, r²SCAN single point with Bader charges (4 atoms, 3,380 k-points): 21 s on 4 vCPUs (AMD EPYC)."]}}